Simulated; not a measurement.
{"formula": "Mg2As", "space_group": "I4/mmm", "property": "orbital make-up of the electronic states", "method": {"name": "r²SCAN, with Löwdin's projections of the states", "program": "our DFT code", "known_error": "In our tests on 61 crystals, our DFT code and VASP agreed within 0.05 eV on a centre and 1 point on a share nine times in ten, but another choice of orbitals often changes a share by 10 to 60% of itself, and typically moves a centre by 0.1 eV, or by 0.3 for an early metal's d and 0.7 for a metal's p."}, "notes": ["Our DFT code projects the states on free atoms' orbitals, made orthogonal by Löwdin's method, and our own script averages over energy, so counts and shares are approximate.", "A shell's centre is the mean energy of the middle 80% of its filled states, over all its element's atoms, and its marks are the means around their 10% and 90% points. Its count includes its share of the bonds, so a formally empty shell has one too.", "Energies are from the Fermi level, and states are counted down to −17 eV. A shell may have gaps between its marks, so its centre is a mean and needn't be a level. Weight in a distant band can pull a mark far out, and the centre too.", "Densities of states are of both spins, and are converged to about 5%, except beside narrow peaks and in dips. Those at the Fermi level are averaged over about 0.1 eV, so beside a steep edge they take in its tail."], "caution": "Some of these results are doubtful; see the notes after them.", "structure": {"cell": {"a": 4.1, "c": 13.977}, "sites": [["Mg", "4c", 0, 0.5, 0], ["Mg", "4e", 0, 0, 0.1715], ["As", "4e", 0, 0, 0.3618]], "relaxed_in": "r²SCAN", "starting_structure": "a calculated one from the Open Quantum Materials Database"}, "values": {"filled_shells": {"As 4s": {"electrons_per_atom": 1.8, "centre_eV": -11.41, "lower_mark_eV": -12.1, "upper_mark_eV": -7.6}, "As 4p": {"electrons_per_atom": 4.9, "centre_eV": -3.39, "lower_mark_eV": -5.5, "upper_mark_eV": -1.4}}, "states_at_the_fermi_level_per_eV_per_atom": 0.16, "mean_states_per_eV_per_atom_in_ranges_from_the_fermi_level": {"−1.5 to 0 eV": 0.2, "−0.3 to 0 eV": 0.19, "0 to 0.3 eV": 0.1, "0 to 1.5 eV": 0.17}, "shares_at_the_fermi_level_percent": {"As 4p": 37, "As 4s": 3, "the rest": 59}, "states_at_the_fermi_level_per_eV_per_atom_of_its_element": {"As 4s": 0.016, "As 4p": 0.18}}, "ground_state": {"method": "r²SCAN", "program": "our DFT code", "energy_above_hull_meV_per_atom": 127, "magnetic_order": "none"}, "notes_on_the_results": {"notes": ["Within 1.5 eV of the Fermi level the density of states, per eV and atom and averaged over about 0.1 eV, is highest (0.40) at the upper end of that range. Within 1.5 eV of the Fermi level it is lowest (0.063) at +0.30 eV.", "The rest of the states lies in shells that aren't named, such as most elements' outer s, or in no orbital, as between the atoms. At the Fermi level it is so large that the named shells are a poor description. Most metals' empty p shells aren't projected on, so their neighbours' counts and shares take in part of that weight."]}, "run_times": {"this_property": ["Our DFT code, r²SCAN single point with density of states (6 atoms, 9×9×9 k-mesh, 17×17×17 k-mesh for the density of states): 21 s on 16 vCPUs (Intel Xeon)."]}}